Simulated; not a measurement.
{"formula": "SrPbI4", "space_group": "P2/m", "property": "refractive index and optical absorption", "method": {"name": "r²SCAN+rVV10 by independent particles, moved to HSE06's gap, without excitons, local fields, phonons or spin–orbit coupling", "program": "dft", "known_error": "In our tests on 54 crystals with direct gaps over 1.2 eV, it missed the refractive index measured below the gap by 3% on average, while Abbe numbers were about a quarter too high, and absorption near the edge was often only half the measured."}, "notes": ["Local fields would lower the index and the absorption most for light polarised perpendicular to its layers. In our tests on four layered semiconductors, that index less the one within the layers was 0.2 to 0.6 too high, so a large birefringence may be half the real one, and a small one many times too small or of the wrong sign. If p, d or f levels of Pb and I form a band edge, spin–orbit coupling mixes them, which can shrink the spread between polarisations.", "The onsets share the error of HSE06's gap. In our tests on ten halides of Tl or Pb, HSE06 without spin–orbit coupling missed the measured gap by 0.3 eV on average, either way.", "In our tests on five halides of Tl or Pb, HSE06's gap with the coupling was 0.4 to 1.0 eV narrower than the measured one.", "Coordinates of k are in the reciprocal axes of the conventional cell.", "The remaining notes are on the crystal's structure and ground state.", "Without spin–orbit coupling, the gap in r²SCAN+rVV10 of a halide of Tl or Pb is typically about 10% too narrow.", "With spin–orbit coupling a gap in r²SCAN+rVV10 is usually too narrow, so it needn't be nearer the real one than the gap without."], "caution": "Some of these results are doubtful; see the notes after them.", "values": {"refractive_index_at_long_wavelengths": 2.16, "electronic_permittivity": 4.67, "refractive_index_at_589_nm": 2.28, "refractive_index_at_589_nm_by_polarisation": {"along a": 2.24, "along c": 2.29, "along b": 2.31}, "birefringence_at_long_wavelengths": 0.048, "birefringence_at_589_nm": 0.062, "abbe_number": 13, "onset_of_direct_absorption_at_1_per_μm_eV": 3.78, "onset_above_band_gap_eV": 0.21, "onset_of_direct_absorption_at_10_per_μm_eV": 4.17, "direct_absorption_at_589_nm_per_μm": 0, "efficiency_of_an_ideal_solar_cell_0.5_μm_thick_by_direct_absorption_percent": 0.3}, "structure": {"cell": {"a": 6.992, "b": 4.652, "c": 8.087, "beta": 90.17}, "sites": [["Sr", "1a", 0, 0, 0], ["Pb", "1f", 0, 0.5, 0.5], ["I", "2m", 0.2616, 0, 0.3365], ["I", "2n", 0.2636, 0.5, 0.8302]], "relaxed_in": "r²SCAN+rVV10", "starting_structure": "a calculated one from the Alexandria database"}, "ground_state": {"method": "r²SCAN+rVV10", "program": "dft", "energy_above_hull_meV_per_atom": 7, "magnetic_order": "none"}, "notes_on_the_results": {"notes": ["Every transition is moved up by 0.39 eV, which makes the least direct gap 3.73 eV, as in HSE06. The band gap in HSE06 is 3.57 eV, and without phonons nothing is absorbed between the two.", "The transition across r²SCAN+rVV10's least direct gap, at the zone-boundary point k = (0, 0, 0.5), is allowed: its Kane energy 2|p|²/m is 1.37 eV, as a mean over polarisations.", "Some polarisation reaches 1 per μm at 3.74 eV, and at 4.07 eV all of them do, a spread of 0.33 eV. The first polarisation lies at 40° from c and the last along b, 90° apart.", "Up to 11 eV, the mean ε₂, smoothed by 0.1 eV, has peaks of 10 at 5.2 eV and 5.2 at 7.9 eV.", "Spin–orbit coupling, which is left out, narrows the least direct gap by 0.77 eV, and may move the onsets by as much. A solar cell's efficiency could be far from this one."]}, "run_times": {"this_property": ["HSE06 single point with band energies (6 atoms, 24 k-points, bands at 5 k-points): 18 s on 16 vCPUs (AMD EPYC).", "r²SCAN+rVV10 single point with independent-particle optics (6 atoms, 60 k-points, 30-point k-mesh for the optics, 95 bands, k·p interpolation between the k-points): 46 s on 4 vCPUs (AMD EPYC).", "r²SCAN+rVV10 single point with independent-particle optics (6 atoms, 60 k-points, 1 k-point for the optics, 23 empty bands): 22 s on 4 vCPUs (AMD EPYC).", "Together these used 9.3 vCPU-minutes."]}}